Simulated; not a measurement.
{"formula": "ZrMn5P3", "space_group": "P2_1/m", "property": "electric field gradients and quadrupole couplings", "method": {"name": "r²SCAN", "program": "dft", "known_error": "In our tests on 74 crystals, none a known magnet or with a U, 83 quadrupole couplings lay typically 10% from the measured ones, but small ones can be far off, and in four salts with nearly degenerate d orbitals Fe's Mössbauer splittings were mostly 1.6 to 3 times too large."}, "notes": ["The gradients are for atoms at rest. Vzz is the tensor's principal value of largest size. A coupling is the size of eQVzz/h, for the isotope's tabulated quadrupole moment Q (Stone, IAEA, INDC(NDS)-0833, 2021). A site's number counts its element's sites in the structure's order.", "The gradients are those of the magnetic state, whose order, uneven filling of the orbitals or slight distortion can give a site a gradient or an asymmetry that the structure's symmetry forbids. Where it makes a site's atoms differ, the largest is given. An NQR line leaves out the hyperfine field of that order, which would split it.", "The remaining notes are on the crystal's structure and ground state.", "r²SCAN can give a metal moments that are too large, or that the real one lacks, and can choose the wrong order.", "r²SCAN's large moments on Mn made several metals' volumes over 5% too large in our tests."], "caution": "Some of these results are doubtful; see the notes after them.", "values": {"sites": {"Zr": {"Vzz_1e21_V_per_m2": -2.67, "asymmetry": 0.1, "isotope": "91Zr", "quadrupole_coupling_size_MHz": 11.4, "highest_NQR_line_MHz": 3.41}, "Mn1": {"Vzz_1e21_V_per_m2": 2.19, "asymmetry": 0.89, "Vzz_axis": "at 55° to its shortest bond (to P)", "isotope": "55Mn", "quadrupole_coupling_size_MHz": 17.5, "highest_NQR_line_MHz": 4.71}, "Mn2": {"Vzz_1e21_V_per_m2": 2.36, "asymmetry": 0.26, "Vzz_axis": "at 45° to its shortest bond (to P)", "isotope": "55Mn", "quadrupole_coupling_size_MHz": 18.8, "highest_NQR_line_MHz": 5.58}, "Mn3": {"Vzz_1e21_V_per_m2": -1.14, "asymmetry": 0.6, "Vzz_axis": "at 34° to its shortest bond (to P)", "isotope": "55Mn", "quadrupole_coupling_size_MHz": 9.09, "highest_NQR_line_MHz": 2.57}, "Mn4": {"Vzz_1e21_V_per_m2": -2.98, "asymmetry": 0.42, "Vzz_axis": "at 19° to its shortest bond (to P)", "isotope": "55Mn", "quadrupole_coupling_size_MHz": 23.8, "highest_NQR_line_MHz": 6.92}, "Mn5": {"Vzz_1e21_V_per_m2": 1.95, "asymmetry": 0.1, "Vzz_axis": "at 51° to its shortest bond (to P)", "isotope": "55Mn", "quadrupole_coupling_size_MHz": 15.6, "highest_NQR_line_MHz": 4.66}, "P1": {"Vzz_1e21_V_per_m2": -1.39, "asymmetry": 0.3}, "P2": {"Vzz_1e21_V_per_m2": -1.97, "asymmetry": 0.35}, "P3": {"Vzz_1e21_V_per_m2": -1.22, "asymmetry": 0.96}}}, "structure": {"cell": {"a": 7.14, "b": 3.581, "c": 9.442, "beta": 100.75}, "sites": [["Zr", "2e", 0.1886, 0.25, 0.2755], ["Mn", "2e", 0.0826, 0.25, 0.593], ["Mn", "2e", 0.3756, 0.25, 0.0034], ["Mn", "2e", 0.4642, 0.25, 0.5928], ["Mn", "2e", 0.6895, 0.25, 0.2227], ["Mn", "2e", 0.8737, 0.25, 0.9956], ["P", "2e", 0.0892, 0.25, 0.8375], ["P", "2e", 0.5818, 0.25, 0.8359], ["P", "2e", 0.7481, 0.25, 0.4933]], "relaxed_in": "r²SCAN", "starting_structure": "a guess, made by putting other elements into another crystal's structure, and relaxing or resizing it with learned potentials"}, "ground_state": {"method": "r²SCAN", "program": "dft", "energy_above_hull_meV_per_atom": 0, "magnetic_order": "ferrimagnetic", "kind_of_order_is_decided_in_this_method": false}, "notes_on_the_results": {"notes": ["By Löwdin's projections, Mn1's d orbitals hold 5.92 electrons, and dxy + dx²−y² − (dxz + dyz)/2 − dz² is +0.14, with z along the axis of Vzz; Mn2's d orbitals hold 6.01 electrons, and dxy + dx²−y² − (dxz + dyz)/2 − dz² is +0.06, with z along the axis of Vzz; Mn4's d orbitals hold 5.70 electrons, and dxy + dx²−y² − (dxz + dyz)/2 − dz² is −0.05, with z along the axis of Vzz. These counts move charge from anions to cations, so they compare only between sites with like neighbours, and to about 0.03 electron. A positive imbalance makes Vzz more positive, but uneven p orbitals, which aren't counted, often outweigh it.", "At Zr, P1, P2 and P3, a coarser mesh of k-points may change the gradient by up to a quarter, or by 0.04 × 10²¹ V/m² where it is small.", "Where the asymmetry is near 1, Vzz's sign and axis say little.", "The remaining notes are on the crystal's structure and ground state.", "The magnetic order is undecided, since the lowest states are too close to rank with confidence."]}, "run_times": {"this_property": ["r²SCAN single point with electric field gradients, 2 runs (18 atoms, spin-polarised): 78 s (360 k-points) and 2.9 min (780 k-points) on 16 vCPUs (AMD EPYC).", "r²SCAN single point (18 atoms, 360 k-points, spin-polarised): 1.7 min on 16 vCPUs (AMD EPYC).", "Together these used 94 vCPU-minutes."]}}